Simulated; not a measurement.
{"formula": "RhCu2Zn4", "space_group": "Cmmm", "property": "orbital make-up of the electronic states", "method": {"name": "r²SCAN, with Löwdin's projections of the states", "program": "our DFT code", "known_error": "In our tests on 61 crystals, our DFT code and VASP agreed within 0.05 eV on a centre and 1 point on a share nine times in ten, but another choice of orbitals often changes a share by 10 to 60% of itself, and typically moves a centre by 0.1 eV, or by 0.3 for an early metal's d and 0.7 for a metal's p."}, "notes": ["Our DFT code projects the states on free atoms' orbitals, made orthogonal by Löwdin's method, and our own script averages over energy, so counts and shares are approximate.", "A shell's centre is the mean energy of the middle 80% of its filled states, over all its element's atoms, and its marks are the means around their 10% and 90% points. Its count includes its share of the bonds, so a formally empty shell has one too.", "In our tests against measurement (in arXiv:1505.05245 and arXiv:2007.11150), r²SCAN put the d states of Zn and Cd 1.6 to 3.2 eV too high.", "Energies are from the Fermi level, and states are counted down to −12 eV, or −17 for Zn 3d. A shell may have gaps between its marks, so its centre is a mean and needn't be a level. Weight in a distant band can pull a mark far out, and the centre too.", "Densities of states are of both spins, and are converged to about 5%, except beside narrow peaks and in dips. Those at the Fermi level are averaged over about 0.1 eV, so beside a steep edge they take in its tail."], "caution": "Some of these results are doubtful; see the notes after them.", "structure": {"cell": {"a": 6.041, "b": 8.128, "c": 3.986}, "sites": [["Rh", "2a", 0, 0, 0], ["Cu", "4j", 0, 0.2257, 0.5], ["Zn", "4e", 0.25, 0.25, 0], ["Zn", "4h", 0.2881, 0, 0.5]], "relaxed_in": "r²SCAN", "starting_structure": "a calculated one from the Alexandria database"}, "values": {"filled_shells": {"Rh 4d": {"electrons_per_atom": 8.9, "centre_eV": -2.41, "lower_mark_eV": -5.1, "upper_mark_eV": -1.1}, "Cu 3d": {"electrons_per_atom": 9.8, "centre_eV": -3.32, "lower_mark_eV": -4.4, "upper_mark_eV": -2.2}, "Zn 3d": {"electrons_per_atom": 10.0, "centre_eV": -7.41, "lower_mark_eV": -7.8, "upper_mark_eV": -6.8}}, "states_at_the_fermi_level_per_eV_per_atom": 0.35, "mean_states_per_eV_per_atom_in_ranges_from_the_fermi_level": {"−1.5 to 0 eV": 0.43, "−0.3 to 0 eV": 0.34, "0 to 0.3 eV": 0.35, "0 to 1.5 eV": 0.3}, "shares_at_the_fermi_level_percent": {"Rh 4d": 21, "Cu 3d": 7, "Zn 3d": 2, "the rest": 70}, "states_at_the_fermi_level_per_eV_per_atom_of_its_element": {"Rh 4d": 0.51, "Cu 3d": 0.09, "Zn 3d": 0.01}}, "ground_state": {"method": "r²SCAN", "program": "our DFT code", "energy_above_hull_meV_per_atom": 80, "magnetic_order": "none"}, "notes_on_the_results": {"notes": ["Within 1.5 eV of the Fermi level the density of states, per eV and atom and averaged over about 0.1 eV, is highest (0.90) at the lower end of that range. Within 1.5 eV of the Fermi level it is lowest (0.25) at +1.35 eV.", "The rest of the states lies in shells that aren't named, such as most elements' outer s, or in no orbital, as between the atoms. At the Fermi level it is so large that the named shells are a poor description. Most metals' empty p shells aren't projected on, so their neighbours' counts and shares take in part of that weight."]}, "run_times": {"this_property": ["Our DFT code, r²SCAN single point with density of states (7 atoms, 576 k-points, 3,332-point k-mesh for the density of states): 20 s on 16 vCPUs (AMD EPYC)."]}}